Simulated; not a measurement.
{"material": "amorphous B₅₉H₄₁ at 1.688 g/cm³", "family": "covalent amorphous films", "design": {"base": "B", "second": "H", "second_percent": 41, "third": null, "third_percent": 0, "fourth": null, "fourth_percent": 0, "packing": 89}, "nominal_atomic_percent": {"B": 59.0, "H": 41.0}, "method": "One cell of this glass, which learned potentials quenched from the melt and DFT then relaxed. One cell's values scatter about the glass's. Springs hindered gas molecules from forming while it was hot, and where there is Si they also hinder any O from bonding to C or H. The density is an input. So fast a quench leaves far more dangling bonds than a real film has, and the composition may really crystallise or unmix. VASP then calculated the cells in r²SCAN+rVV10 at one k-point, without spin. A cell counts as relaxed if no force is over 0.15 eV/Å. A learned potential proposes how the ions follow a strain or a field, and directions in which it slides are pinned. That can leave one cell's modulus a fifth too high. The moduli are Voigt's averages, an upper bound. Neighbours are counted within 0.4 Å of the sum of their covalent radii but not across four-membered rings, and their means are over the atoms other than hydrogen. The mean bond length averages each kind of bond's median, and leaves out bonds to hydrogen. The formation energy is from the elements' crystals and molecules, whose runs had their own cutoff and k-meshes, with no correction. The electrons' responses are plain r²SCAN's. The spectrum is of independent electrons on a finer mesh, with the empty bands raised by HSE06's shift. The index is at 633 nm, from ε∞ in a finite field, with that spectrum's dispersion. A defect's absorption can pull a cell's index below √ε∞.", "check_against_measurements": {"summary": "Against measurements on deposited films, at their measured densities, this method's mean error, and its root-mean-square error in a change, were: Young's modulus 15% high and 31% (9 cases, and 4 with no value); index 31% high and 76% (10 cases, and 7 with no value); dielectric constant κ 4% low and 23% (13 cases, and 1 with no value). Over amorphous materials of all sorts, they were 1% high and 2% for 50 bond lengths, and 1% high and 13% for 53 coordination numbers. The index did no better than predicting no change. No formation energy or thermal conductivity was compared.", "properties": {"Young's modulus": {"bar": "missed, with an error in a change of 31%, against a bar of 22% and 143% for predicting no change", "least_change_taken_as_resolved": "37%"}, "dielectric constant κ": {"bar": "missed, with an error in a change of 23%, against a bar of 15% and 40% for predicting no change", "least_change_taken_as_resolved": "27%"}, "mean bond length": {"bar": "missed, with an error in a change of 2.7% among films, against a bar of 2% and 22% for predicting no change", "least_change_taken_as_resolved": "4%"}, "mean coordination number": {"bar": "missed, with an error in a change of 13% (15% among films), against a bar of 10% and 69% for predicting no change", "least_change_taken_as_resolved": "17%"}}, "failed": {"refractive index": "an error in a change of 76%, against a bar of 3.5% and 18% for predicting no change"}}, "atoms_in_the_cell": {"B": 84, "H": 58}, "density_g_per_cm3": 1.688, "youngs_modulus_gpa": 131.418, "mean_coordination": 6.226, "mean_bond_length_angstrom": 1.781, "formation_energy_ev_per_atom": 0.048, "pressure_gpa": 7.274, "bulk_modulus_gpa": 103.653, "shear_modulus_gpa": 50.989, "hse06_gap_between_levels_at_gamma_ev": 0.679, "failures": ["It gave no response to a field. Its ε∞ was very uneven or far too large, as a level in the gap can make it, and is left out."], "structure_from_the_learned_potential": {"cubic_cell_side_angstrom": 9.833, "positions_angstrom": {"B": [[4.419, 8.417, 9.265], [1.612, 1.602, 9.305], [4.607, 0.185, 8.369], [9.253, 1.221, 5.62], [8.402, 2.347, 9.17], [3.032, 7.603, 8.643], [3.183, 5.467, 1.271], [8.057, 2.388, 5.565], [4.413, 7.586, 2.687], [6.534, 2.051, 4.974], [0.609, 4.879, 8.153], [7.372, 4.658, 8.081], [7.476, 0.696, 5.887], [2.943, 8.25, 3.193], [7.579, 1.421, 2.269], [7.743, 2.646, 3.677], [1.477, 0.172, 8.316], [2.188, 1.746, 7.676], [8.602, 8.928, 3.716], [5.27, 6.484, 3.603], [1.814, 4.383, 4.237], [7.277, 7.342, 0.708], [3.945, 1.739, 7.751], [1.701, 6.053, 1.773], [3.309, 3.779, 3.706], [6.171, 4.555, 9.335], [6.927, 4.522, 1.078], [6.88, 7.662, 8.101], [8.549, 8.245, 8.397], [6.133, 0.433, 4.636], [7.181, 8.681, 9.493], [2.191, 4.445, 2.444], [7.058, 9.709, 3.111], [1.597, 8.399, 9.176], [8.695, 8.264, 0.324], [1.124, 5.867, 3.474], [8.724, 0.174, 2.439], [7.878, 6.287, 7.81], [9.653, 6.487, 7.962], [9.774, 0.536, 3.966], [4.0, 4.346, 2.244], [9.382, 2.319, 4.378], [3.939, 8.598, 7.59], [2.962, 1.532, 0.587], [1.549, 7.416, 2.724], [1.975, 7.348, 4.425], [8.284, 3.604, 6.714], [6.07, 6.131, 8.52], [8.863, 5.249, 8.979], [3.259, 4.783, 5.209], [1.65, 5.773, 5.228], [0.222, 2.471, 9.525], [3.046, 2.521, 8.991], [2.001, 0.038, 0.326], [1.192, 2.399, 6.461], [4.029, 7.538, 4.417], [7.31, 9.073, 4.827], [9.032, 4.813, 5.703], [4.705, 5.997, 1.967], [8.918, 9.47, 5.293], [3.001, 7.262, 1.682], [7.633, 5.978, 1.681], [3.938, 0.032, 0.382], [9.175, 1.808, 2.789], [9.293, 3.496, 8.216], [7.547, 5.167, 6.453], [8.766, 6.567, 0.496], [2.987, 8.308, 0.365], [2.186, 8.605, 7.541], [8.654, 4.885, 0.891], [0.106, 7.631, 9.278], [7.771, 3.875, 9.551], [3.1, 6.526, 5.532], [5.869, 7.582, 9.549], [3.09, 0.262, 7.15], [4.42, 1.584, 9.445], [4.793, 4.792, 3.754], [0.545, 5.627, 6.517], [4.567, 5.973, 5.041], [8.832, 6.386, 6.355], [0.239, 3.887, 6.721], [6.283, 1.548, 3.353], [6.001, 6.044, 0.755], [0.846, 3.225, 4.963]], "H": [[2.908, 1.919, 1.697], [3.119, 6.767, 6.666], [0.108, 2.379, 2.104], [9.586, 8.794, 5.969], [6.616, 5.224, 5.762], [1.348, 8.165, 4.999], [6.407, 6.721, 3.762], [3.216, 5.193, 0.129], [6.924, 9.823, 9.588], [9.1, 1.775, 0.249], [1.584, 4.845, 8.805], [9.777, 5.787, 3.417], [5.141, 6.012, 7.794], [4.618, 2.297, 6.959], [3.119, 0.297, 5.955], [8.686, 7.241, 5.594], [5.183, 3.939, 9.199], [5.294, 6.007, 5.949], [5.294, 1.878, 2.794], [6.84, 8.068, 5.214], [5.736, 2.734, 5.508], [0.679, 8.113, 2.377], [4.417, 8.459, 5.032], [5.052, 0.09, 4.941], [3.062, 3.695, 9.073], [7.608, 3.786, 3.419], [0.558, 3.298, 0.457], [1.293, 9.818, 1.281], [5.746, 4.137, 3.962], [3.036, 6.428, 8.537], [4.647, 8.216, 6.748], [6.447, 8.126, 7.111], [7.134, 0.541, 7.009], [3.462, 2.609, 3.851], [1.505, 8.225, 6.672], [0.35, 0.19, 7.964], [7.738, 6.162, 2.836], [9.07, 9.37, 1.352], [5.096, 8.43, 2.262], [6.459, 8.981, 2.403], [1.524, 3.624, 1.913], [3.429, 4.106, 6.178], [7.19, 1.669, 1.184], [8.889, 7.82, 3.453], [2.884, 9.433, 3.166], [9.46, 4.33, 1.526], [6.495, 3.756, 1.836], [4.489, 3.469, 1.63], [0.285, 1.354, 6.549], [5.433, 2.003, 0.041], [8.823, 9.015, 7.568], [1.794, 2.27, 5.339], [0.906, 6.01, 0.911], [8.961, 4.764, 4.533], [5.729, 0.246, 7.982], [4.608, 0.013, 1.363], [1.105, 0.313, 3.894], [7.805, 1.523, 8.574]]}}, "structure_relaxed_by_dft": {"cubic_cell_side_angstrom": 9.833, "positions_angstrom": {"B": [[4.393, 8.452, 9.313], [1.665, 1.702, 9.335], [4.528, 0.186, 8.361], [9.215, 1.239, 5.638], [8.408, 2.388, 9.27], [3.005, 7.592, 8.709], [3.213, 5.448, 1.304], [7.946, 2.352, 5.52], [4.428, 7.598, 2.778], [6.478, 1.945, 4.876], [0.599, 4.825, 8.045], [7.408, 4.583, 8.156], [7.35, 0.609, 5.798], [2.917, 8.244, 3.228], [7.616, 1.329, 2.17], [7.715, 2.568, 3.594], [1.486, 0.223, 8.356], [2.167, 1.767, 7.656], [8.642, 8.885, 3.711], [5.216, 6.234, 3.512], [1.787, 4.378, 4.239], [7.044, 7.813, 1.016], [3.965, 1.718, 7.692], [1.757, 6.038, 1.865], [3.295, 3.777, 3.752], [6.194, 4.621, 9.447], [7.02, 4.818, 1.136], [6.871, 7.66, 8.112], [8.599, 8.083, 8.405], [6.029, 0.351, 4.491], [7.239, 8.707, 9.432], [2.222, 4.458, 2.484], [7.146, 9.608, 2.981], [1.597, 8.477, 9.286], [8.653, 7.969, 0.395], [1.076, 5.846, 3.474], [8.831, 0.128, 2.407], [7.868, 6.233, 7.842], [9.612, 6.444, 7.962], [9.783, 0.495, 3.935], [4.186, 4.53, 2.426], [9.354, 2.314, 4.344], [3.936, 8.54, 7.618], [3.044, 1.636, 0.539], [1.531, 7.421, 2.726], [1.888, 7.384, 4.435], [8.207, 3.536, 6.715], [6.059, 6.185, 8.607], [8.941, 5.166, 8.942], [3.232, 4.786, 5.284], [1.614, 5.785, 5.203], [0.258, 2.562, 9.537], [3.107, 2.599, 8.91], [2.001, 0.149, 0.371], [1.201, 2.407, 6.425], [3.961, 7.552, 4.45], [7.249, 8.983, 4.714], [8.91, 4.746, 5.668], [4.671, 6.185, 1.816], [8.84, 9.478, 5.29], [3.041, 7.274, 1.689], [7.895, 6.398, 1.497], [3.989, 0.107, 0.414], [9.218, 1.767, 2.761], [9.227, 3.531, 8.206], [7.461, 5.117, 6.511], [9.627, 6.327, 0.461], [2.988, 8.407, 0.394], [2.117, 8.569, 7.579], [8.721, 4.98, 0.917], [0.16, 7.614, 9.265], [7.751, 3.886, 9.709], [3.026, 6.57, 5.523], [5.867, 7.713, 9.55], [3.024, 0.242, 7.273], [4.467, 1.619, 9.384], [4.707, 4.658, 4.125], [0.462, 5.608, 6.43], [4.535, 6.039, 5.096], [8.721, 6.335, 6.316], [0.183, 3.849, 6.658], [6.27, 1.465, 3.18], [6.013, 6.232, 0.696], [0.825, 3.183, 4.947]], "H": [[3.045, 2.098, 1.625], [3.035, 6.904, 6.638], [0.188, 2.301, 2.084], [9.506, 8.841, 6.016], [6.439, 5.174, 5.965], [1.213, 8.188, 4.981], [6.399, 6.337, 3.588], [3.202, 5.056, 0.199], [7.183, 0.049, 9.353], [9.21, 1.736, 0.2], [1.598, 4.789, 8.662], [9.734, 5.729, 3.374], [5.169, 6.027, 7.843], [4.593, 2.218, 6.831], [2.919, 0.107, 6.069], [8.533, 7.227, 5.602], [5.197, 4.007, 9.41], [5.283, 6.269, 5.965], [5.285, 1.787, 2.614], [6.729, 7.97, 5.024], [5.59, 2.478, 5.433], [0.675, 8.106, 2.309], [4.421, 8.425, 5.069], [4.916, 0.056, 4.696], [3.159, 3.769, 8.902], [7.549, 3.696, 3.334], [0.489, 3.429, 0.475], [1.24, 0.139, 1.298], [5.648, 3.994, 4.396], [2.973, 6.417, 8.627], [4.632, 8.145, 6.773], [6.519, 8.145, 7.098], [7.02, 0.445, 6.92], [3.407, 2.586, 3.799], [1.38, 8.164, 6.769], [0.358, 0.214, 7.975], [8.071, 6.511, 2.666], [9.192, 9.323, 1.39], [5.092, 8.521, 2.52], [6.751, 8.67, 2.076], [1.642, 3.616, 1.892], [3.293, 4.158, 6.299], [7.253, 1.55, 1.069], [8.994, 7.792, 3.486], [2.88, 9.436, 3.197], [9.391, 4.41, 1.708], [6.676, 4.249, 2.09], [4.766, 3.687, 1.831], [0.198, 1.316, 6.573], [5.52, 2.022, 9.737], [8.853, 8.942, 7.642], [1.786, 2.247, 5.314], [0.98, 5.922, 0.819], [8.804, 4.703, 4.494], [5.621, 0.126, 7.867], [4.719, 0.085, 1.355], [1.111, 0.275, 3.931], [7.806, 1.576, 8.653]]}}, "run_times": ["melt and quenches on learned NEPs in LAMMPS, and an anneal on PET-MAD-S 1.6, 6 runs (138 to 142 atoms): 10,803 to 11,289 s each on 4 vCPUs (AMD EPYC).", "r²SCAN+rVV10 relaxation in VASP, 6 runs (138 to 142 atoms): 597 to 2,754 s each on 16 vCPUs (AMD EPYC, Intel Xeon).", "r²SCAN response to a field in VASP, with no result, 2 runs: 2,338 to 2,545 s each on 16 vCPUs (AMD EPYC).", "r²SCAN+rVV10 elastic constants in VASP, 5 runs (138 to 142 atoms): 853 to 1,270 s each on 16 vCPUs (AMD EPYC, Intel Xeon).", "HSE06 levels in VASP, 4 runs (138 to 142 atoms): 64 to 79 s each on 16 vCPUs (AMD EPYC, Intel Xeon).", "r²SCAN optical spectrum in VASP, 4 runs (138 to 142 atoms): 212 to 286 s each on 16 vCPUs (AMD EPYC, Intel Xeon).", "r²SCAN response to a field in VASP, 2 runs (138 to 142 atoms): 652 to 950 s each on 16 vCPUs (AMD EPYC).", "r²SCAN+rVV10 force constants in VASP, with no result: 423 s on 16 vCPUs (AMD EPYC).", "r²SCAN+rVV10 elastic constants in VASP, with no result: 506 s on 16 vCPUs (AMD EPYC).", "r²SCAN+rVV10 force constants in VASP (142 atoms): 1,036 s on 16 vCPUs (AMD EPYC)."]}